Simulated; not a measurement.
{"formula": "MnPtAl", "space_group": "P6_3/mmc", "property": "surface energy and work function", "of": {"face": "(0 0 0 1)", "termination": "half a plane of Mn, with PtAl at 1.38 Å beneath it as cut"}, "method": {"name": "r²SCAN on a slab", "program": "dft", "known_error": "In our r²SCAN tests on four faces of Fe and Ni, work functions were 0.25 to 1.0 eV too low, and Fe's mean surface energy matched measurement; other magnets' are untested."}, "notes": ["The slab was started in the crystal's magnetic order, and no other was tried at the face.", "The surface stress is rough: in our test on one face of a metal, it went from 0.8 to 1.9 N/m with the mesh and the thickness.", "The moments are sizes, for each element's outermost atoms, however deep those lie. Each is within a sphere whose radius is about 0.4 of its atom's shortest bond, so a change in that bond at the face changes the value by that alone.", "The cut leaves half of one plane on each side, and a face that ends in a whole plane can have very different values.", "The cut breaks 18.5 Mn–Al (2.85 Å), 18.5 Mn–Pt (2.85 Å), 12.3 Pt–Al (2.75 Å) and 6.2 Mn–Mn (2.75 Å) bonds per nm², for the two new faces together.", "The slab is bare and stoichiometric. A learned potential (PET-OMat) chose its cut and starting positions, from which r²SCAN relaxed it. A reconstruction may have been missed, and no other thickness was tried.", "The values leave out spin–orbit coupling.", "The remaining notes are on the crystal's structure and ground state.", "r²SCAN can give a metal moments that are too large, or that the real one lacks, and can choose the wrong order.", "r²SCAN's large moments on Mn made several metals' volumes over 5% too large in our tests."], "structure": {"cell": {"a": 4.328, "c": 5.506}, "sites": [["Mn", "2a", 0, 0, 0], ["Pt", "2c", "1/3", "2/3", 0.25], ["Al", "2d", "1/3", "2/3", 0.75]], "relaxed_in": "r²SCAN", "starting_structure": "a calculated one from the Materials Project", "slab": {"atoms": 24, "thickness_A": 11.0, "surface_cell": {"a": 4.33, "b": 7.5, "gamma": 90.0}}}, "values": {"surface_energy_J_per_m2": 1.45, "work_function_eV": 3.79, "tensile_surface_stress_averaged_over_directions_N_per_m": 0.8, "outer_atoms_move_out_from_slab_middle_A": {"Mn": -0.22}, "moment_within_spheres_of_topmost_atoms_μB": {"Mn": 4.22}, "their_moment_within_spheres_in_the_crystal_μB": {"Mn": 3.96}}, "ground_state": {"method": "r²SCAN", "program": "dft", "energy_above_hull_meV_per_atom": 0, "magnetic_order": "ferromagnetic"}, "notes_on_the_results": {"notes": ["Another cut of this face gives 1.45 J/m², as the mean of its two sides."]}, "run_times": {"this_property": ["The learned potential PET-OMat, first guess at the structure, which DFT may not use (6 atoms): 10 s on 4 vCPUs (AMD EPYC).", "The learned potential PET-OMat, screening and relaxations of candidate slabs, 3 runs (at most 96 atoms): from 38 s (1 face) to 3.2 min (13 faces) on 16 vCPUs, summing to 4.6 min.", "r²SCAN relaxation in a fixed cell, 5 runs (spin-polarised, cell with vacuum): from 17 s (12 atoms, 81 k-points, 4 steps) to 2.0 min (48 atoms, 27 k-points, 6 steps) on 16 vCPUs (AMD EPYC), summing to 5.7 min.", "r²SCAN single point, 7 runs (spin-polarised): from 17 s (12 atoms, 169 k-points, cell with vacuum) to 2.8 min (24 atoms, 104 k-points, cell with vacuum) on 16 vCPUs (AMD EPYC), summing to 9.1 min.", "r²SCAN single point, 3 runs (6 atoms, spin-polarised): from 23 s (2,028 k-points) to 2.2 min (2,184 k-points) on 4 vCPUs (AMD EPYC), summing to 3.9 min.", "Together these used 5.5 vCPU-hours.", "These runs were for 5 cuts of its faces together."]}}